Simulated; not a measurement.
{"formula": "NiCoMnF6", "space_group": "P4_2nm", "property": "infrared spectrum", "method": {"name": "r²SCAN+U (U = 2.4 eV on Ni, 2.3 eV on Co and 1.7 eV on Mn), from the harmonic vibrations at Γ and the Born charges, with those charges from Berry phases, and with the electronic permittivity in HSE06", "program": "dft", "known_error": "In our tests of r²SCAN on 200 measured infrared and Raman lines of 41 crystals, half of the frequencies were within 1.6% and nine in ten within 7%, soft ones worst, but no intensity was compared with a measurement; none of those tests was on a magnet."}, "notes": ["In our tests HSE06's electronic permittivity was 5% below the measured one in MnO, and 7 to 25% below PBEsol+U's in four oxides.", "By symmetry, the optical modes are 3B1 + 9B2, seen in Raman spectra alone; 8A1 + 14E, seen in both Raman and infrared spectra; and 3A2, seen in neither.", "Only a few kinds of bond are examined in naming a mode's motion, so it may also stretch others.", "The lines are at their harmonic, transverse frequencies. Stability away from Γ wasn't calculated. Intensities are areas, averaged over directions and for a mole of the formula as it's written. A relative one has the largest as 100, and is null where symmetry forbids the line. Brackets give the direction of the field that is absorbed. Only the main shares of the kinetic energy are given.", "The remaining notes are on the crystal's structure and ground state.", "In our tests on five chlorides and bromides, the gap in r²SCAN with a U was up to 1.5 eV too narrow. We have tested no fluoride, whose gap may be several eV too narrow.", "r²SCAN+U can choose the wrong magnetic order, or give one to a crystal that really has none."], "structure": {"cell": {"a": 4.753, "c": 9.537}, "sites": [["Ni", "2a", 0, 0, 0], ["Co", "2a", 0, 0, 0.334], ["Mn", "2a", 0, 0, 0.6665], ["F", "4c", 0.1892, 0.1892, 0.1642], ["F", "4c", 0.1987, 0.1987, 0.8402], ["F", "4c", 0.202, 0.202, 0.4963]], "relaxed_in": "r²SCAN+U (U = 2.4 eV on Ni, 2.3 eV on Co and 1.7 eV on Mn)", "starting_structure": "a calculated one from the Alexandria database"}, "values": {"infrared_active_lines": 22, "strongest_line_cm-1": 408, "its_intensity_km_per_mol": 980, "total_intensity_km_per_mol": 2064, "highest_polar_longitudinal_frequency_cm-1": 530, "lines": [{"frequency_cm-1": 54, "symmetry": "B1", "relative_intensity": null, "raman_active": true, "kinetic_energy": "F 100%"}, {"frequency_cm-1": 94, "symmetry": "E (⊥ c)", "relative_intensity": 0, "raman_active": true, "kinetic_energy": "Mn 57%, F 18%, Co 18%"}, {"frequency_cm-1": 105, "symmetry": "E (⊥ c)", "relative_intensity": 0, "raman_active": true, "kinetic_energy": "F 36%, Ni 34%, Co 30%"}, {"frequency_cm-1": 119, "symmetry": "A2", "relative_intensity": null, "raman_active": false, "kinetic_energy": "F 100%"}, {"frequency_cm-1": 145, "symmetry": "B2", "relative_intensity": null, "raman_active": true, "kinetic_energy": "Mn 29%, Co 26%, F 23%"}, {"frequency_cm-1": 147, "symmetry": "A2", "relative_intensity": null, "raman_active": false, "kinetic_energy": "F 100%"}, {"frequency_cm-1": 148, "symmetry": "E (⊥ c)", "relative_intensity": 2, "raman_active": true, "kinetic_energy": "F 85%"}, {"frequency_cm-1": 167, "symmetry": "E (⊥ c)", "relative_intensity": 11, "raman_active": true, "kinetic_energy": "F 68%, Co 18%"}, {"frequency_cm-1": 189, "symmetry": "E (⊥ c)", "relative_intensity": 15, "raman_active": true, "kinetic_energy": "F 76%, Mn 16%"}, {"frequency_cm-1": 199, "symmetry": "B1", "relative_intensity": null, "raman_active": true, "kinetic_energy": "F 100%"}, {"frequency_cm-1": 210, "symmetry": "B2", "relative_intensity": null, "raman_active": true, "kinetic_energy": "Ni 47%, F 33%, Co 15%"}, {"frequency_cm-1": 214, "symmetry": "B2", "relative_intensity": null, "raman_active": true, "kinetic_energy": "Mn 38%, F 31%, Co 29%"}, {"frequency_cm-1": 215, "symmetry": "E (⊥ c)", "relative_intensity": 2, "raman_active": true, "kinetic_energy": "Co 42%, F 28%, Mn 28%"}, {"frequency_cm-1": 221, "symmetry": "B1", "relative_intensity": null, "raman_active": true, "kinetic_energy": "F 100%"}, {"frequency_cm-1": 233, "symmetry": "E (⊥ c)", "relative_intensity": 0, "raman_active": true, "kinetic_energy": "Ni 55%, F 25%"}, {"frequency_cm-1": 236, "symmetry": "A2", "relative_intensity": null, "raman_active": false, "kinetic_energy": "F 100%"}, {"frequency_cm-1": 243, "symmetry": "A1 (∥ c)", "relative_intensity": 3, "raman_active": true, "kinetic_energy": "Mn 66%"}, {"frequency_cm-1": 264, "symmetry": "A1 (∥ c)", "relative_intensity": 0, "raman_active": true, "kinetic_energy": "Ni 45%, Co 42%"}, {"frequency_cm-1": 270, "symmetry": "E (⊥ c)", "relative_intensity": 0, "raman_active": true, "kinetic_energy": "F 98%"}, {"frequency_cm-1": 275, "symmetry": "E (⊥ c)", "relative_intensity": 4, "raman_active": true, "kinetic_energy": "Ni 37%, Co 30%, Mn 26%"}, {"frequency_cm-1": 318, "symmetry": "E (⊥ c)", "relative_intensity": 0, "raman_active": true, "kinetic_energy": "F 87%"}, {"frequency_cm-1": 323, "symmetry": "E (⊥ c)", "relative_intensity": 0, "raman_active": true, "kinetic_energy": "F 87%", "motion": "stretches Co–F"}, {"frequency_cm-1": 339, "symmetry": "A1 (∥ c)", "relative_intensity": 68, "raman_active": true, "kinetic_energy": "F 62%, Ni 15%"}, {"frequency_cm-1": 358, "symmetry": "A1 (∥ c)", "relative_intensity": 0, "raman_active": true, "kinetic_energy": "F 90%"}, {"frequency_cm-1": 363, "symmetry": "B2", "relative_intensity": null, "raman_active": true, "kinetic_energy": "F 85%", "motion": "stretches Co–F and Ni–F"}, {"frequency_cm-1": 365, "symmetry": "A1 (∥ c)", "relative_intensity": 2, "raman_active": true, "kinetic_energy": "F 89%", "motion": "stretches Co–F"}, {"frequency_cm-1": 374, "symmetry": "B2", "relative_intensity": null, "raman_active": true, "kinetic_energy": "F 92%", "motion": "stretches Co–F"}, {"frequency_cm-1": 378, "symmetry": "A1 (∥ c)", "relative_intensity": 0, "raman_active": true, "kinetic_energy": "F 98%", "motion": "stretches Ni–F"}, {"frequency_cm-1": 382, "symmetry": "E (⊥ c)", "relative_intensity": 0, "raman_active": true, "kinetic_energy": "F 83%", "motion": "stretches Co–F and Ni–F"}, {"frequency_cm-1": 389, "symmetry": "B2", "relative_intensity": null, "raman_active": true, "kinetic_energy": "F 95%"}, {"frequency_cm-1": 394, "symmetry": "E (⊥ c)", "relative_intensity": 0, "raman_active": true, "kinetic_energy": "F 81%", "motion": "stretches Ni–F"}, {"frequency_cm-1": 408, "symmetry": "E (⊥ c)", "relative_intensity": 100, "raman_active": true, "kinetic_energy": "F 81%", "motion": "stretches Ni–F and Co–F"}, {"frequency_cm-1": 471, "symmetry": "B2", "relative_intensity": null, "raman_active": true, "kinetic_energy": "F 71%", "motion": "stretches Co–F"}, {"frequency_cm-1": 477, "symmetry": "B2", "relative_intensity": null, "raman_active": true, "kinetic_energy": "F 72%, Ni 20%", "motion": "stretches Ni–F"}, {"frequency_cm-1": 480, "symmetry": "A1 (∥ c)", "relative_intensity": 0, "raman_active": true, "kinetic_energy": "F 98%", "motion": "stretches Co–F"}, {"frequency_cm-1": 487, "symmetry": "A1 (∥ c)", "relative_intensity": 0, "raman_active": true, "kinetic_energy": "F 98%", "motion": "stretches Ni–F"}, {"frequency_cm-1": 510, "symmetry": "B2", "relative_intensity": null, "raman_active": true, "kinetic_energy": "F 99%", "motion": "stretches Ni–F and Co–F"}]}, "ground_state": {"method": "r²SCAN+U", "program": "dft", "energy_above_hull_meV_per_atom": 3, "magnetic_order": "antiferromagnetic"}, "notes_on_the_results": {"notes": ["The Born charges, as means over directions and each element's atoms, are 2.14 for Ni, 2.22 for Co, 2.37 for Mn and −1.12 for F. A line's dipole needn't follow from the mean Born charges, since their principal values run from −1.57 to −0.64 for F."]}, "run_times": {"this_property": ["r²SCAN+U finite-difference Γ-point phonons with their ground state (18 atoms, 75 k-points, spin-polarised): 13 min on 16 vCPUs (Intel Xeon).", "r²SCAN+U single point with Berry-phase polarisation, 7 runs (18 atoms, 75 k-points, spin-polarised): 42 to 51 s each on 4 vCPUs (Intel Xeon), summing to 5.5 min.", "r²SCAN+U single point with Berry-phase polarisation, 15 runs (18 atoms, 75 k-points, spin-polarised): 15 to 75 s each on 16 vCPUs, summing to 9.1 min.", "HSE06 single point (18 atoms, 18 k-points, spin-polarised): 2.4 min on 16 vCPUs (Intel Xeon).", "HSE06 DFPT permittivity and Born charges with their ground state (18 atoms, 18 k-points, further k-points of its own for the field's response, spin-polarised): 12 min on 16 vCPUs (Intel Xeon).", "Together these used 10 vCPU-hours."]}}